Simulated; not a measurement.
{"formula": "Sr2(VO)3(SeO3)5", "space_group": "Pnma", "property": "relaxed structure and ground state", "method": {"name": "RPBE", "program": "dft", "in_general": "The crystal is relaxed with density functional theory in a plane-wave PAW code, using RPBE, a GGA functional, with spin. DFT starts from a learned potential's guess (PET-MAD or PET-OMat) where that lies near the starting structure, and from the starting structure too where the guess goes far. A few collinear magnetic orders are tried wherever a moment survives, and the relaxation keeps the starting symmetry unless such an order lowers it. All this is at 0 K, for perfectly ordered crystals, without zero-point energy, spin–orbit coupling, a Hubbard U or long-range dispersion forces."}, "structure": {"cell": {"a": 17.96, "b": 11.017, "c": 9.398}, "sites": [["Sr", "4c", 0.1923, 0.25, 0.1669], ["Sr", "4c", 0.2927, 0.25, 0.6203], ["V", "4c", 0.4877, 0.25, 0.5237], ["V", "8d", 0.1556, 0.5102, 0.465], ["Se", "4c", 0.0715, 0.25, 0.6012], ["Se", "8d", 0.0455, 0.0209, 0.1781], ["Se", "8d", 0.197, 0.5105, 0.8021], ["O", "4c", 0.0531, 0.25, 0.7765], ["O", "4c", 0.4405, 0.25, 0.3781], ["O", "8d", 0.064, 0.117, 0.0337], ["O", "8d", 0.087, 0.6019, 0.4793], ["O", "8d", 0.0816, 0.6176, 0.1211], ["O", "8d", 0.116, 0.0787, 0.2857], ["O", "8d", 0.138, 0.1315, 0.5924], ["O", "8d", 0.2215, 0.5636, 0.6304], ["O", "8d", 0.2409, 0.6218, 0.8979], ["O", "8d", 0.2647, 0.1014, 0.8349]], "relaxed_in": "RPBE", "starting_structure": "a measured one from the Crystallography Open Database", "before_relaxation": {"space_group": "Pnma", "cell": {"a": 16.921, "b": 10.644, "c": 9.059}, "sites": [["Sr", "4c", 0.191, 0.25, 0.1143], ["Sr", "4c", 0.2824, 0.25, 0.6449], ["V", "4c", 0.4794, 0.25, 0.5207], ["V", "8d", 0.1593, 0.5076, 0.4694], ["Se", "4c", 0.0628, 0.25, 0.6036], ["Se", "8d", 0.0471, 0.0187, 0.1825], ["Se", "8d", 0.1854, 0.5195, 0.8214], ["O", "4c", 0.044, 0.25, 0.7813], ["O", "4c", 0.4323, 0.25, 0.368], ["O", "8d", 0.0604, 0.1154, 0.0331], ["O", "8d", 0.0889, 0.6065, 0.4646], ["O", "8d", 0.0898, 0.6157, 0.1191], ["O", "8d", 0.1215, 0.0827, 0.2831], ["O", "8d", 0.1302, 0.1305, 0.6005], ["O", "8d", 0.2172, 0.5653, 0.6505], ["O", "8d", 0.2394, 0.6199, 0.9219], ["O", "8d", 0.2482, 0.1059, 0.8604]]}}, "values": {"volume_Å3_per_atom": 16.6, "density_g_per_cm3": 3.61, "formation_energy_eV_per_atom": -1.542, "band_gap_eV": 1.25, "least_direct_gap_eV": 1.25, "magnetic_order": "antiferromagnetic", "net_spin_moment_μB_per_formula_unit": 0.0, "largest_atomic_spin_moment_μB": 0.67}, "measured": ["The calculation began from the structure of COD 4317369 (Zhang et al., Inorganic Chemistry, 2010, doi:10.1021/ic1020737)."], "notes_on_the_results": {"notes": ["Relaxed Sr₂(VO)₃(SeO₃)₅: space group Pnma, 112 atoms in the primitive cell, 16.60 Å³ per atom, 3.61 g/cm³", "Neighbours: Sr1 has 8 O (4 at 2.59, 2 at 2.85 and 2 at 3.00 Å). Sr2 has 8 O (6 at 2.59 to 2.69 and 2 at 3.08 Å) [distorted SrO₈ cube; 1 more O at 3.50 Å]. V1 has 6 O (1 at 1.61 and 5 at 2.08 to 2.22 Å) [VO₆ octahedron, uneven bonds, angles 83 to 97°]. V2 has 6 O (1 at 1.60, 4 at 1.99 to 2.13 and 1 at 2.44 Å) [VO₆ octahedron, uneven bonds, angles 68 to 109°]. Se1, Se2 and Se3 have 3 O at 1.68 to 1.77 Å [SeO₃ trigonal pyramid]. O1 has 1 Se at 1.68 Å and 1 V at 2.22 Å (Se–O–V 159°). O2 and O4 have 1 V at 1.60 to 1.61 Å. O3 and O5 have 1 Se at 1.74 to 1.75 Å, 1 V at 2.08 to 2.12 Å (Se–O–V 120 to 121°) and 1 Sr at 2.69 to 3.00 Å. O6, O8 and O10 have 1 Se at 1.74 to 1.77 Å, 1 V at 2.04 to 2.13 Å (Se–O–V 104 to 123°) and 1 Sr at 2.59 to 2.65 Å. O7 has 1 Se at 1.77 Å, 1 V at 1.99 Å (Se–O–V 135°) and 1 Sr at 3.08 Å. O9 has 1 Se at 1.71 Å, 1 V at 2.44 Å and 2 Sr at 2.59 and 2.85 Å. The shortest Sr–V distance is 3.62 Å.", "DFT ends in this structure from a learned potential's guess, which lay near the starting structure.", "Formation energy: −1.542 eV per atom, from fcc Sr (space group Fm-3m, ferromagnetic in RPBE, unlike the real metal), bcc V (space group Im-3m), trigonal Se (space group P3_121) and O₂ molecules.", "Magnetism: antiferromagnetic, with no net moment. Spins are opposed in all of the V2–V2 pairs at 5.28 Å and in all of the V1–V1 pairs at 5.54 Å. The moments within atomic spheres, whose radii are about 0.4 of each atom's shortest bond and so grow with it, are V1 ±0.67, V2 ±0.66, O2 ±0.09, O4 ±0.09 μB. A doubled cell would be over our limit of 160 atoms, so spins that are one cell apart were parallel in every start.", "This is the lowest state found from 46 collinear starts. On the structure relaxed from parallel spins, rougher runs with fewer k-points give the states these energies in meV per V, by the share of pairs that are opposed: this order (all of V2–V2 at 5.28 Å, all of V1–V1 at 5.54 Å and all of V2–V2 at 5.63 Å), −1.9; all of V2–V2 at 5.28 Å, all of V1–V1 at 5.54 Å and none of V2–V2 at 5.63 Å, −1.9; half of V2–V2 at 5.28 Å, all of V1–V1 at 5.54 Å and half of V2–V2 at 5.63 Å, −1.9; parallel, 0. With the full k-points, and relaxed only where that promised a gain, this state lies 1.9 meV per V below parallel spins. Relaxing this order promised next to no gain, so its structure is the one to which the parallel start relaxed. The list leaves out further states, from −1.8 up.", "Band gap (RPBE): 1.25 eV, direct, at the zone-boundary point k = (0, 0, 0.5). The conduction bands are as low at Γ, to within 0.01 eV. Here k is in the reciprocal axes of the conventional cell."]}, "run_times": {"this_calculation": ["The learned potential PET-OMat, first guess at the structure, which DFT may not use (112 atoms): 34 s on 4 vCPUs (AMD EPYC).", "RPBE single point, 49 runs (112 atoms, spin-polarised): from 23 s (4 k-points, light settings) to 7.6 min (24 k-points) on 16 vCPUs, summing to 45 min.", "RPBE single point (112 atoms, 4 k-points, light settings): 41 s on 4 vCPUs (AMD EPYC).", "RPBE relaxation (112 atoms, 8 k-points, spin-polarised, 10 steps): 2.8 min on 16 vCPUs (AMD EPYC).", "RPBE single point with band energies, 2 runs (112 atoms, 24 k-points, spin-polarised): 8.1 min (bands at 25 k-points) and 9.7 min (bands at 38 k-points) on 16 vCPUs.", "Together these used 18 vCPU-hours."]}}